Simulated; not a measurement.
{"reaction": "Bi(nPr)Cl2 → BiCl2 + nPr", "what": "Loss of nPr from dichloro(propyl)bismuth as a radical, in the gas", "ligands": {"nPr": "propyl"}, "about": "Each species is calculated as one uncharged molecule in vacuum, in its lowest form found, whatever its form in a real solid, liquid or vapour. Molecules are chosen to fill series, and some have never been made.", "series": ["Loss of nPr from M(nPr)Cl2 as a radical, in the gas", "Loss of X from BiCl2X as a radical, in the gas", "Loss of nPr from Bi(nPr)Z2 as a radical, in the gas"], "method": {"program": "The DFT code, in Gaussian basis sets, with all electrons and scalar relativity (X2C).", "structures": "Shapes, conformers and spins were searched with the learned potential OrbMol-v2. The lowest few of each spin were then relaxed in PBE0-D3(BJ), which also gave the harmonic vibrations. That used x2c-TZVPPall on C and H, and the energies' basis on other atoms.", "energies": "Single points on those structures, each with a search for lower electronic states, in x2c-TZVPPall (quadruple zeta from K on) with added diffuse functions, and with no counterpoise correction. Open shells are unrestricted, and so is a singlet where that lowers it. Each species has the spin that is lowest in ωB97M-V, which is the main method. ωB97M(2) is a double hybrid.", "CCSD(T)": "On restricted Hartree–Fock orbitals, in x2c-TZVPPall, plus MP2's change on going to x2c-QZVPPall with added diffuse functions. Hf to Hg instead have cc-pwCVTZ-PP and cc-pwCVQZ-PP, with core potentials. The valence is correlated, with any shells just under it, and the rest is frozen. It isn't extrapolated to a complete basis.", "thermal_terms": "An ideal gas at 1 bar, of rigid rotors with PBE0-D3(BJ)'s unscaled harmonic vibrations. The entropy of modes under about 100 cm⁻¹ is damped by Grimme's formula. Only one conformer counts, so entropies and free energies of floppy molecules are rough. All the methods share these terms, and the spin–orbit shift.", "charges_and_bond_orders": "Intrinsic charges and spin populations come from the DFT code's own form of intrinsic atomic orbitals, and bond orders are Wiberg–Mayer indices in similar orbitals.", "spin_orbit_coupling": "Its shift is that of self-consistent two-component PBE0, in a triple-zeta basis with spin–orbit core potentials on heavy atoms. A light degenerate radical has its first-order lowering instead, and a free F, Cl or Br atom has its hydride's shift plus that lowering (an atom's from the DFT code's built-in PBE atom)."}, "check_against_measurements": "This reaction counts as unchecked, as the check had too few cases like it. On 36 measured main-group bond enthalpies (nearly all to H, halogens or alkyls, and none of them to Ga or In), ωB97M-V is off by a mean of 10 kJ/mol (3.1%), and passes the marks that were set beforehand.", "check_of_the_search": "Of 139 random reactions that were searched again, with 2.5 times the effort and other random starts, 0 of 263 species and 2 of 32 saddles came out over 4 kJ/mol lower. The largest fall in a barrier was 41 kJ/mol (13%). The reaction enthalpies moved by a mean of 0.1 kJ/mol (0.04%). That leaves out 1 whose repeat hadn't ended.", "products_less_reactants": {"enthalpy_at_298_K_kJ_per_mol": {"ωB97M-V": 200.1, "PBE0-D3(BJ)": 197.7, "r²SCAN-D4": 182.3, "ωB97M(2)": 209.9, "CCSD(T)": 208.7}, "agreement": "The 5 values agree on its sign. They span 28 kJ/mol, or 14% of ωB97M-V's.", "its_parts_kJ_per_mol": {"ωB97M-V electronic energy": 224.6, "spin–orbit shift": -12.3, "PBE0-D3(BJ) zero-point energy": -14.2, "heating to 298 K": 2.0}, "PBE0-D3(BJ)_entropy_at_298_K_J_per_mol_K": 185, "ωB97M-V_Gibbs_energy_at_1_bar_kJ_per_mol": {"298 K": 145, "500 K": 106, "700 K": 67}, "D3(BJ)_dispersion's_part_of_PBE0's_value_kJ_per_mol": 15.3}, "the_broken_bond_in_PBE0-D3(BJ)": {"ligand": "nPr", "distances_Å": {"Bi–C": 2.249}, "bond_order": 0.92, "relaxed_force_constant_N_per_m": 172, "ligand's_intrinsic_charge_e": -0.16, "ligand's_Bader_charge_e": -0.22, "electronic_energy_to_part_the_unrelaxed_fragments_kJ_per_mol": 246, "their_relaxation_afterwards_kJ_per_mol": {"the rest": 0, "the ligand": -24}}, "ceilings_on_the_rate": {"method": "A rough ceiling, as no path was searched: the equilibrium constant, times the rate at which the two products would rejoin if every collision of hard spheres 5 Å across did so, and at most kT/h. A barrier to rejoining, a change of spin or the need to line up makes the real rate lower, perhaps by powers of ten. It's the forward rate alone, in the high-pressure limit, so a small molecule at a reactor's pressure can be far slower, and a surface far faster. The rates aren't checked against measurements, and an error of 10 kJ/mol changes one 8-fold at 300 °C. The methods share their entropies, whose error can be tenfold too, and isn't in the spread.", "200 °C": {"log10_of_the_rate_per_s": {"ωB97M-V": -2.5, "PBE0-D3(BJ)": -2.2, "r²SCAN-D4": -0.5, "ωB97M(2)": -3.6, "CCSD(T)": -3.4}, "spread_across_methods_in_powers_of_ten": 3.0, "in_ωB97M-V": {"set_by": "the products' parting", "ΔH_kJ_per_mol": 199, "log10_of_the_prefactor_of_exp(−ΔH/RT)_per_s": 19.5}}, "300 °C": {"log10_of_the_rate_per_s": {"ωB97M-V": 1.4, "PBE0-D3(BJ)": 1.6, "r²SCAN-D4": 3.0, "ωB97M(2)": 0.5, "CCSD(T)": 0.6}, "spread_across_methods_in_powers_of_ten": 2.5, "in_ωB97M-V": {"set_by": "the products' parting", "ΔH_kJ_per_mol": 198, "log10_of_the_prefactor_of_exp(−ΔH/RT)_per_s": 19.5}}, "400 °C": {"log10_of_the_rate_per_s": {"ωB97M-V": 4.1, "PBE0-D3(BJ)": 4.3, "r²SCAN-D4": 5.5, "ωB97M(2)": 3.4, "CCSD(T)": 3.4}, "spread_across_methods_in_powers_of_ten": 2.1, "in_ωB97M-V": {"set_by": "the products' parting", "ΔH_kJ_per_mol": 197, "log10_of_the_prefactor_of_exp(−ΔH/RT)_per_s": 19.4}}}, "species": [{"species": "Bi(nPr)Cl2", "name": "dichloro(propyl)bismuth", "formula": "C3H7BiCl2", "spin": "singlet", "starts_relaxed": {"by the learned potential": 32, "by DFT, until clearly higher": 3}, "in_PBE0-D3(BJ)": {"bonds_to_the_centre": [{"ligand": "nPr", "count": 1, "distances_Å": {"Bi–C": 2.249}, "bond_order": 0.92, "relaxed_force_constant_N_per_m": 172, "ligand's_intrinsic_charge_e": -0.16}, {"ligand": "Cl", "count": 2, "distances_Å": {"Bi–Cl": 2.444}, "bond_order": 0.82, "relaxed_force_constant_N_per_m": 189, "ligand's_intrinsic_charge_e": -0.41}], "angles_degrees": {"C–Bi–Cl": [92, 93], "Cl–Bi–Cl": [99]}, "centre's_charge_e": {"intrinsic": 0.99, "Bader": 1.33}, "dipole_moment_D": 4.27, "highest_filled_level_eV": -7.38, "orbital_gap_eV": 5.55, "zero_point_energy_kJ_per_mol": 250.5, "entropy_at_298_K_J_per_mol_K": 421, "strongest_harmonic_infrared_bands_[cm⁻¹,km/mol]": [[318, 66], [333, 33], [3036, 36], [3098, 43], [3128, 23]], "atoms_Å": "Bi 0.000 0.000 0.000; C 0.215 2.801 -2.119; C 0.676 3.020 -0.688; C -0.115 2.222 0.330; H 0.758 3.439 -2.817; H -0.851 3.015 -2.231; H 0.381 1.768 -2.444; H 0.592 4.085 -0.442; H 1.737 2.772 -0.599; H -1.181 2.463 0.306; H 0.244 2.357 1.350; Cl -0.626 -0.471 2.315; Cl 2.434 -0.027 0.235"}}, {"species": "BiCl2", "name": "bismuth dichloride", "formula": "BiCl2", "spin": "doublet", "⟨S²⟩_in_ωB97M-V": 0.753, "starts_relaxed": {"by the learned potential": 8, "by DFT, until clearly higher": 3}, "in_PBE0-D3(BJ)": {"bonds_to_the_centre": [{"ligand": "Cl", "count": 2, "distances_Å": {"Bi–Cl": 2.427}, "bond_order": 0.91, "relaxed_force_constant_N_per_m": 201, "ligand's_intrinsic_charge_e": -0.38}], "angles_degrees": {"Cl–Bi–Cl": [99]}, "centre's_charge_e": {"intrinsic": 0.76, "Bader": 1.06}, "centre's_intrinsic_spin_population": 0.92, "dipole_moment_D": 3.56, "highest_filled_level_eV": -6.25, "orbital_gap_eV": 2.89, "zero_point_energy_kJ_per_mol": 4.7, "entropy_at_298_K_J_per_mol_K": 319, "strongest_harmonic_infrared_bands_[cm⁻¹,km/mol]": [[106, 2], [327, 71], [347, 27]], "atoms_Å": "Bi 0.000 0.000 0.000; Cl 1.203 -1.969 0.754; Cl -2.207 -0.580 0.827"}}, {"species": "nPr", "name": "propyl radical", "formula": "C3H7", "smiles": "[CH2]CC", "spin": "doublet", "⟨S²⟩_in_ωB97M-V": 0.753}], "run_times": ["search over shapes, conformers and spins, with the learned potential OrbMol-v2, 3 runs (3 to 13 atoms): 9 to 75 s each on 4 vCPUs (AMD EPYC).", "PBE0-D3(BJ) relaxations and vibrations, in the DFT code (13 atoms): 334 s on 8 vCPUs (AMD EPYC).", "single points in four functionals, with PBE0's charges and bond orders, in the DFT code (13 atoms): 104 s on 8 vCPUs (AMD EPYC).", "PBE0-D3(BJ) relaxations and vibrations, in the DFT code, 2 runs (3 to 10 atoms): 15 to 240 s each on 4 vCPUs (AMD EPYC).", "single points in four functionals, with PBE0's charges and bond orders, in the DFT code, 2 runs (3 to 10 atoms): 35 to 51 s each on 4 vCPUs (AMD EPYC).", "PBE0 single points without and with spin–orbit coupling, in the DFT code, 3 runs (3 to 13 atoms): 13 to 20 s each on 4 vCPUs (AMD EPYC).", "CCSD(T) in a triple-zeta basis, and MP2 in a quadruple-zeta one, in the DFT code (13 atoms): 144 s on 16 vCPUs (AMD EPYC).", "CCSD(T) in a triple-zeta basis, and MP2 in a quadruple-zeta one, in the DFT code, 2 runs (3 to 10 atoms): 22 to 29 s each on 8 vCPUs (AMD EPYC).", "PBE0-D3(BJ) single points of the two unrelaxed fragments, in the DFT code (3 atoms): 10 s on 4 vCPUs (AMD EPYC)."]}